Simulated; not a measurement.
{"series": "Ga on Pb's site in different crystals", "what_changes": "the host, in order of its band gap", "about": "These values are gathered from the members' own records, and the series may have further members that aren't given here. A pair of members is compared in the methods that have both. The methods disagree on it if two put it in opposite orders, each by more than any stated margin, and it's otherwise too close to tell if one is within that margin. Signs are counted likewise. A percentage is null where the mean size is within the margin. Agreement between methods doesn't show that they're right.", "quantities": [{"quantity": "the donor level, at which it stops being positive, in eV below the conduction-band bottom", "methods_and_checks": ["Each member is one guest atom in a supercell at one k-point, corrected for the cell's size, and usually by a larger cell in r²SCAN, which in narrow gaps has four. With VASP its structures were searched for in PBEsol and relaxed in r²SCAN, with rVV10 where that is named. The hybrids HSE06 and DD-RSH-CAM, in our DFT code, start mainly from those and from each other's, and r²SCAN's levels are set against HSE06's band edges, so the three aren't independent. Spin–orbit coupling is left out. Where an element has several sites, members may be on different ones. A value that isn't settled is left out, and the members' own records have further doubts. On 104 measured levels r²SCAN was 14% of the gap off on average, which passed our mark. It missed on 3d metals on a site and in Ge. On 105 measured levels HSE06 was 13% of the gap off on average, which passed our mark. It missed on 3d metals on a site, on interstitials and in Ge. On 98 measured levels DD-RSH-CAM was 16% of the gap off on average, which passed our mark. It missed on 3d metals on a site, on interstitials, in Ge, on single acceptors, on interstitial hydrogen and on 3d metals. The tests of the method as it's run here weren't blind: the calculation, and our rules for which values count, were refined after results on those cases had been seen, though nothing was fitted to them. In earlier blind tests against measurement, all three passed our mark on hydrogen and missed it on single donors, and r²SCAN passed it on 3d metals and missed it on single acceptors. A level in the gap is never negative, so the tally of signs says nothing here."], "members": [{"member": "PbSe (Fm-3m)", "note": "It is (+1/−1) in each method.", "r²SCAN+rVV10": 0.29, "HSE06": 0.24, "DD-RSH-CAM": 0.18}, {"member": "PbS (Fm-3m)", "note": "It is (+1/−1) in r²SCAN+rVV10 and HSE06. A hydrogen-like model gives it in DD-RSH-CAM.", "r²SCAN+rVV10": 0.14, "HSE06": 0.09, "DD-RSH-CAM": 0.0}, {"member": "PbTiO3 (P4mm)", "note": "It is (+1/−1) in each method.", "r²SCAN": 1.0, "HSE06": 0.88, "DD-RSH-CAM": 1.22}, {"member": "Pb2ZrTiO6 (R3m)", "note": "It is (+1/−1) in each method.", "r²SCAN": 1.59, "HSE06": 1.49, "DD-RSH-CAM": 1.58}], "agreement": {"margin": 0.05, "all methods": {"on_each_member's_sign": {"agree": 3, "disagree": 0, "too_close_to_tell": 1}, "on_each_pair's_order": {"agree": 6, "disagree": 0}}, "DD-RSH-CAM against HSE06": {"on_each_member's_sign": {"agree": 3, "disagree": 0, "too_close_to_tell": 1}, "on_each_pair's_order": {"agree": 6, "disagree": 0}, "mean_difference": 0.07, "mean_absolute_difference_as_percent_of_the_mean_size": 21.5, "mean_absolute_difference_in_changes_between_members_as_percent_of_their_mean_size": 29.8}, "r²SCAN+rVV10 against HSE06": {"on_each_member's_sign": {"agree": 2, "disagree": 0}, "on_each_pair's_order": {"agree": 1, "disagree": 0}, "mean_difference": 0.05, "mean_absolute_difference_as_percent_of_the_mean_size": 30.3, "mean_absolute_difference_in_changes_between_members_as_percent_of_their_mean_size": 0.0}, "r²SCAN against HSE06": {"on_each_member's_sign": {"agree": 2, "disagree": 0}, "on_each_pair's_order": {"agree": 1, "disagree": 0}, "mean_difference": 0.11, "mean_absolute_difference_as_percent_of_the_mean_size": 9.3, "mean_absolute_difference_in_changes_between_members_as_percent_of_their_mean_size": 3.3}}}, {"quantity": "the acceptor level, at which it turns negative, in eV above the valence-band top", "methods_and_checks": ["Each member is one guest atom in a supercell at one k-point, corrected for the cell's size, and usually by a larger cell in r²SCAN, which in narrow gaps has four. With VASP its structures were searched for in PBEsol and relaxed in r²SCAN, with rVV10 where that is named. The hybrids HSE06 and DD-RSH-CAM, in our DFT code, start mainly from those and from each other's, and r²SCAN's levels are set against HSE06's band edges, so the three aren't independent. Spin–orbit coupling is left out. Where an element has several sites, members may be on different ones. A value that isn't settled is left out, and the members' own records have further doubts. On 104 measured levels r²SCAN was 14% of the gap off on average, which passed our mark. It missed on 3d metals on a site and in Ge. On 105 measured levels HSE06 was 13% of the gap off on average, which passed our mark. It missed on 3d metals on a site, on interstitials and in Ge. On 98 measured levels DD-RSH-CAM was 16% of the gap off on average, which passed our mark. It missed on 3d metals on a site, on interstitials, in Ge, on single acceptors, on interstitial hydrogen and on 3d metals. The tests of the method as it's run here weren't blind: the calculation, and our rules for which values count, were refined after results on those cases had been seen, though nothing was fitted to them. In earlier blind tests against measurement, all three passed our mark on hydrogen and missed it on single donors, and r²SCAN passed it on 3d metals and missed it on single acceptors. A level in the gap is never negative, so the tally of signs says nothing here."], "members": [{"member": "PbSe (Fm-3m)", "note": "It is (+1/−1) in each method.", "r²SCAN+rVV10": 0.43, "HSE06": 0.48, "DD-RSH-CAM": 0.36}, {"member": "PbS (Fm-3m)", "note": "It is (+1/−1) in r²SCAN+rVV10 and HSE06. None was found in DD-RSH-CAM.", "r²SCAN+rVV10": 0.67, "HSE06": 0.71}, {"member": "PbTiO3 (P4mm)", "note": "It is (+1/−1) in each method.", "r²SCAN": 2.05, "HSE06": 2.24, "DD-RSH-CAM": 2.64}, {"member": "Pb2ZrTiO6 (R3m)", "note": "It is (+1/−1) in each method.", "r²SCAN": 2.29, "HSE06": 2.43, "DD-RSH-CAM": 2.84}], "agreement": {"margin": 0.05, "all methods": {"on_each_member's_sign": {"agree": 4, "disagree": 0}, "on_each_pair's_order": {"agree": 4, "disagree": 0}}, "DD-RSH-CAM against HSE06": {"on_each_member's_sign": {"agree": 3, "disagree": 0}, "on_each_pair's_order": {"agree": 3, "disagree": 0}, "mean_difference": 0.23, "mean_absolute_difference_as_percent_of_the_mean_size": 18.1, "mean_absolute_difference_in_changes_between_members_as_percent_of_their_mean_size": 27.2}, "r²SCAN+rVV10 against HSE06": {"on_each_member's_sign": {"agree": 2, "disagree": 0}, "on_each_pair's_order": {"agree": 1, "disagree": 0}, "mean_difference": -0.045, "mean_absolute_difference_as_percent_of_the_mean_size": 7.6, "mean_absolute_difference_in_changes_between_members_as_percent_of_their_mean_size": 4.3}, "r²SCAN against HSE06": {"on_each_member's_sign": {"agree": 2, "disagree": 0}, "on_each_pair's_order": {"agree": 1, "disagree": 0}, "mean_difference": -0.165, "mean_absolute_difference_as_percent_of_the_mean_size": 7.1, "mean_absolute_difference_in_changes_between_members_as_percent_of_their_mean_size": 26.3}}}, {"quantity": "formation energy from the elements at 0 K, with the Fermi level in mid-gap, in eV", "methods_and_checks": ["The guest comes from its element at 0 K, and any atom that it replaces returns to its own, so no compound limits their chemical potentials. The Fermi level is in the middle of HSE06's gap, and each method has its own lowest charge there. The elements have r²SCAN's structures and magnetic orders in each method, but for weak moments and moves worth under 0.05 eV, and any change that r²SCAN found in a larger supercell is added in each. Unless it's noted otherwise, the r²SCAN and rev-vdW-DF2 values are VASP's, shifted by our DFT code's difference from it on single points in r²SCAN. The HSE06 value comes from the same code and supercells as its levels, with no dispersion forces. The rev-vdW-DF2 value comes from single points in VASP on r²SCAN's structures and spins, at each charge within 0.5 eV of the lowest in r²SCAN. HSE06's and rev-vdW-DF2's formation energies haven't been checked against measurements."], "members": [{"member": "PbSe (Fm-3m)", "note": "The charge in mid-gap is +1 in r²SCAN+rVV10, +1 in HSE06, −1 in rev-vdW-DF2.", "r²SCAN+rVV10": 0.86, "HSE06": 0.54, "rev-vdW-DF2": 0.58}, {"member": "PbS (Fm-3m)", "r²SCAN+rVV10": 0.49, "HSE06": 0.16, "rev-vdW-DF2": 0.6}, {"member": "PbTiO3 (P4mm)", "r²SCAN": 0.28, "HSE06": -0.15, "rev-vdW-DF2": 0.5}, {"member": "Pb2ZrTiO6 (R3m)", "r²SCAN": 0.46, "HSE06": 0.08, "rev-vdW-DF2": 0.73}], "agreement": {"margin": 0.1, "all methods": {"on_each_member's_sign": {"agree": 2, "disagree": 1, "too_close_to_tell": 1}, "on_each_pair's_order": {"agree": 1, "disagree": 1, "too_close_to_tell": 4}}, "rev-vdW-DF2 against HSE06": {"on_each_member's_sign": {"agree": 2, "disagree": 1, "too_close_to_tell": 1}, "on_each_pair's_order": {"agree": 1, "disagree": 1, "too_close_to_tell": 4}, "mean_difference": 0.445, "mean_absolute_difference_as_percent_of_the_mean_size": 191.4, "mean_absolute_difference_in_changes_between_members_as_percent_of_their_mean_size": 94.9}, "r²SCAN+rVV10 against HSE06": {"on_each_member's_sign": {"agree": 2, "disagree": 0}, "on_each_pair's_order": {"agree": 1, "disagree": 0}, "mean_difference": 0.325, "mean_absolute_difference_as_percent_of_the_mean_size": 92.9, "mean_absolute_difference_in_changes_between_members_as_percent_of_their_mean_size": 2.6}, "r²SCAN against HSE06": {"on_each_member's_sign": {"agree": 0, "disagree": 1, "too_close_to_tell": 1}, "on_each_pair's_order": {"agree": 1, "disagree": 0}, "mean_difference": 0.405, "mean_absolute_difference_as_percent_of_the_mean_size": 352.2, "mean_absolute_difference_in_changes_between_members_as_percent_of_their_mean_size": 21.7}}}]}